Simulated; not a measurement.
{"formula": "BaGa4", "space_group": "I4/mmm", "property": "shifts of the vibrations at Γ with pressure", "method": {"name": "harmonic modes at Γ, from force constants by perturbation theory in r²SCAN, in cells with 2% less and more volume, with the shape and atoms relaxed", "program": "The DFT code, with our own scripts for the modes and their slopes", "known_error": "In our only test on a metal, Sb, the slope was nearly twice the measured one, while in 14 insulators without moments, half of 62 measured slopes, all under 10 cm⁻¹ per GPa, were met within 0.4."}, "notes": ["A Grüneisen parameter is −d ln ν/d ln V, and a slope is that times the frequency over the bulk modulus, both at zero pressure and 0 K.", "In our tests, two codes' Grüneisen parameters differed by up to 0.15 for lines above 170 cm⁻¹, and mostly by up to 0.4 for those from 90 to 150, and none under 90 was compared. For a line near 90 cm⁻¹ that pressure softens fast, they were −5.9 and −4.4.", "In our tests on 20 non-magnetic metals in r²SCAN, 1.5 times the k-points along each axis changed the highest line's Grüneisen parameter by 3% or less in 18, and by 10 and 14% in the other two.", "The k-points can move a metal's low modes far: in our tests a denser mesh raised one by half in one metal, and made a large imaginary one real in another."], "caution": "Some of these results are doubtful; see the notes after them.", "values": {"highest_mode_slope_cm-1_per_GPa": 7.3, "highest_mode_gruneisen_parameter": 2.04, "least_gruneisen_parameter_of_modes_from_50_cm-1": -0.2, "modes": [{"frequency_cm-1": 64, "symmetry": "Eg", "allowed_in": "Raman", "gruneisen_parameter": -0.2, "slope_cm-1_per_GPa": -0.2, "kinetic_energy_and_motion": "Ga 100%"}, {"frequency_cm-1": 98, "symmetry": "A2u", "allowed_in": "infrared", "gruneisen_parameter": 1.7, "slope_cm-1_per_GPa": 3.1, "kinetic_energy_and_motion": "Ba 63%, Ga 37%"}, {"frequency_cm-1": 105, "symmetry": "Eu", "allowed_in": "infrared", "gruneisen_parameter": 1.9, "slope_cm-1_per_GPa": 3.6, "kinetic_energy_and_motion": "Ba 66%, Ga 34%"}, {"frequency_cm-1": 130, "symmetry": "B1g", "allowed_in": "Raman", "gruneisen_parameter": 1.4, "slope_cm-1_per_GPa": 3.2, "kinetic_energy_and_motion": "Ga 100%"}, {"frequency_cm-1": 153, "symmetry": "Eu", "allowed_in": "infrared", "gruneisen_parameter": 1.8, "slope_cm-1_per_GPa": 5.1, "kinetic_energy_and_motion": "Ga 99%"}, {"frequency_cm-1": 174, "symmetry": "Eg", "allowed_in": "Raman", "gruneisen_parameter": 1.68, "slope_cm-1_per_GPa": 5.4, "kinetic_energy_and_motion": "Ga 100%"}, {"frequency_cm-1": 182, "symmetry": "A2u", "allowed_in": "infrared", "gruneisen_parameter": 1.36, "slope_cm-1_per_GPa": 4.5, "kinetic_energy_and_motion": "Ga 96%"}, {"frequency_cm-1": 194, "symmetry": "A1g", "allowed_in": "Raman", "gruneisen_parameter": 2.04, "slope_cm-1_per_GPa": 7.3, "kinetic_energy_and_motion": "Ga 100%"}], "bulk_modulus_GPa": 54, "percent_change_of_axes_for_1_percent_of_volume": {"a": 0.35, "c": 0.29}}, "structure": {"cell": {"a": 4.574, "c": 10.685}, "sites": [["Ba", "2a", 0, 0, 0], ["Ga", "4d", 0, 0.5, 0.25], ["Ga", "4e", 0, 0, 0.378]], "relaxed_in": "r²SCAN", "starting_structure": "a measured one from the Crystallography Open Database"}, "ground_state": {"method": "r²SCAN", "program": "dft", "energy_above_hull_meV_per_atom": 0, "magnetic_order": "none"}, "notes_on_the_results": {"notes": ["If it's really a metal, free electrons largely hide the infrared lines.", "A separate calculation of its harmonic spectrum, by frozen waves, found no imaginary mode at its own wavevectors."]}, "run_times": {"this_property": ["r²SCAN relaxation in a fixed cell, 7 runs (5 atoms, 864 k-points): from 4 s to 9 s (both of those: 1 step) on 16 vCPUs (AMD EPYC), summing to 45 s.", "r²SCAN DFPT Γ-point phonons with their ground state, 3 runs (5 atoms, 864 k-points): 1.9 to 2.9 min each on 16 vCPUs, summing to 7.6 min.", "Together these used 2.2 vCPU-hours."]}}